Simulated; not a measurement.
{"material": "amorphous B₀.₉Al₀.₁O₁.₅ on monolayer MoS₂", "family": "amorphous insulators on monolayer channels", "design": {"channel": "MoS2", "host": "B", "guest": "Al", "share": 0.1, "nitrogen": 0}, "what": "one cell of amorphous B₀.₉Al₀.₁O₁.₅", "formula": "Al5B47O78", "method": "Quenched from the melt with the learned potential PET-MAD, which also gave the vibrations, and relaxed with its cell in r²SCAN (our DFT code). The gap with vibrations is from one snapshot, so its difference from the gap at rest is noisy. A gap is at Γ. It passes over one filled level for every 20 anions, and up to as many empty ones that are spread over fewer than ten atoms. The optical permittivity is from r²SCAN in VASP.", "check_against_measurements": {"summary": "This method failed its check, against 20 barriers for holes by photoemission on MoS₂ and WS₂ of one or more layers. A change of insulator was 1.31 eV off (root mean square), where 0.5 was allowed and predicting no change gives 1.28. The values were 1.0 eV off, and the worst, one each of TiO₂ and ZnO, 2.5 eV. Three changes of channel on silica were 0.95 eV off, against 0.57. Six conduction edges by internal photoemission were from 0.4 eV too low to 1.4 eV too high. These figures are from before hydrogen was tethered to the anions in the melt. The channel's gap, which the barrier for electrons subtracts, is unchecked, as are the density, the permittivity and the bonds.", "properties": {}}, "caveats": ["By our own rule, a cell is partly crystallised if its cations' strongest Bragg peak is over half a perfect crystal's. Glassy ones have 0.15 to 0.4 of it, and some lie between.", "The hybrid's gaps of these glasses can miss those of real films by about 2 eV either way. Silica's is 9.9 eV against a measured 8.9 (Afanas'ev and Stesmans, 2000)."], "quench_ps": 14.1, "partly_crystallised": false, "density_g_cm3": 1.729, "optical_permittivity_zz": 2.028, "gap_ev": {"r2scan": 5.949, "hse06": 7.037, "dielectric_dependent_pbe0": 10.222, "dielectric_dependent_pbe0_with_vibrations": 9.278}, "cations": {"Al": {"anions_around": 4.0, "median_bond_angstrom": 1.732}, "B": {"anions_around": 3.0, "median_bond_angstrom": 1.366}}, "largest_force_left_ev_angstrom": 0.045, "structure_from_learned_potential": {"lattice_angstrom": [[12.263, 0.0, 0.0], [0.0, 12.263, 0.0], [0.0, 0.0, 12.263]], "sites_fractional": [["B", 0.3232, 0.6302, 0.675], ["B", 0.844, 0.4677, 0.9978], ["B", 0.4224, 0.8591, 0.0368], ["O", 0.2989, 0.6428, 0.9693], ["O", 0.2768, 0.9561, 0.572], ["Al", 0.9631, 0.5266, 0.2674], ["B", 0.2394, 0.9364, 0.1293], ["B", 0.8691, 0.8744, 0.3155], ["O", 0.44, 0.0412, 0.5293], ["O", 0.4987, 0.8959, 0.9684], ["O", 0.8234, 0.5731, 0.9616], ["B", 0.1677, 0.9304, 0.5607], ["O", 0.6225, 0.2681, 0.6299], ["O", 0.2682, 0.342, 0.7434], ["O", 0.7897, 0.428, 0.0843], ["O", 0.2795, 0.2249, 0.5918], ["O", 0.7861, 0.562, 0.7697], ["B", 0.0442, 0.3044, 0.3371], ["B", 0.3881, 0.6546, 0.0361], ["O", 0.1142, 0.674, 0.0144], ["Al", 0.2923, 0.6503, 0.357], ["O", 0.0345, 0.5649, 0.1517], ["O", 0.5785, 0.5268, 0.4342], ["O", 0.2166, 0.8109, 0.9214], ["O", 0.4991, 0.0292, 0.1679], ["B", 0.5473, 0.2084, 0.396], ["O", 0.8217, 0.0834, 0.106], ["O", 0.2433, 0.6964, 0.6331], ["O", 0.6632, 0.4361, 0.2294], ["B", 0.5475, 0.0345, 0.4945], ["O", 0.5003, 0.2711, 0.4784], ["O", 0.7863, 0.8017, 0.313], ["O", 0.2714, 0.5419, 0.2682], ["B", 0.7915, 0.0148, 0.1897], ["O", 0.1277, 0.9031, 0.4584], ["O", 0.4479, 0.569, 0.0688], ["B", 0.65, 0.0428, 0.7661], ["O", 0.0548, 0.3179, 0.8431], ["O", 0.9911, 0.6175, 0.3762], ["B", 0.334, 0.2944, 0.6578], ["B", 0.8524, 0.0021, 0.7781], ["O", 0.0101, 0.2387, 0.4229], ["B", 0.473, 0.5318, 0.3976], ["B", 0.2088, 0.2892, 0.2091], ["O", 0.1253, 0.2585, 0.273], ["O", 0.5331, 0.7644, 0.8316], ["O", 0.7968, 0.7296, 0.8551], ["B", 0.7583, 0.4695, 0.1863], ["B", 0.0282, 0.9384, 0.4196], ["B", 0.0455, 0.1394, 0.4539], ["O", 0.7547, 0.0333, 0.7309], ["Al", 0.1733, 0.2517, 0.8269], ["B", 0.2772, 0.1995, 0.0325], ["B", 0.292, 0.8875, 0.3162], ["O", 0.8701, 0.9594, 0.2432], ["B", 0.6066, 0.0585, 0.157], ["O", 0.1268, 0.9781, 0.8767], ["O", 0.475, 0.3802, 0.1054], ["B", 0.8192, 0.4638, 0.7305], ["O", 0.4018, 0.6049, 0.4345], ["O", 0.2565, 0.1992, 0.9257], ["O", 0.9571, 0.8614, 0.383], ["O", 0.1559, 0.1473, 0.7222], ["B", 0.6944, 0.3223, 0.696], ["O", 0.3461, 0.4333, 0.973], ["B", 0.73, 0.7188, 0.3552], ["O", 0.5708, 0.9709, 0.7321], ["B", 0.777, 0.8354, 0.8694], ["Al", 0.0772, 0.018, 0.7521], ["O", 0.4158, 0.6673, 0.7195], ["B", 0.7431, 0.1336, 0.0447], ["B", 0.0546, 0.6423, 0.4542], ["O", 0.2351, 0.9474, 0.2367], ["O", 0.4412, 0.4536, 0.3164], ["O", 0.5489, 0.2435, 0.2934], ["B", 0.2472, 0.4843, 0.9573], ["O", 0.6355, 0.13, 0.0769], ["O", 0.1715, 0.4891, 0.0387], ["O", 0.1032, 0.9287, 0.6479], ["O", 0.4087, 0.7583, 0.0751], ["B", 0.4111, 0.0504, 0.1072], ["O", 0.2118, 0.2498, 0.1054], ["O", 0.0515, 0.6657, 0.5673], ["O", 0.5193, 0.8102, 0.6408], ["O", 0.2953, 0.3487, 0.2497], ["O", 0.1575, 0.9306, 0.0598], ["B", 0.523, 0.2853, 0.5848], ["B", 0.5724, 0.8434, 0.8993], ["O", 0.6292, 0.6809, 0.316], ["O", 0.125, 0.1277, 0.5327], ["B", 0.5677, 0.9111, 0.6377], ["B", 0.1633, 0.9074, 0.9475], ["B", 0.7008, 0.1998, 0.8625], ["O", 0.943, 0.0568, 0.7549], ["O", 0.678, 0.8724, 0.9112], ["O", 0.6827, 0.0034, 0.2162], ["B", 0.206, 0.7109, 0.9684], ["B", 0.8044, 0.6193, 0.8635], ["O", 0.6077, 0.9524, 0.5414], ["O", 0.3491, 0.9483, 0.3895], ["O", 0.7681, 0.1845, 0.9497], ["O", 0.2963, 0.7797, 0.3067], ["O", 0.0016, 0.4011, 0.3198], ["O", 0.9997, 0.0461, 0.4145], ["O", 0.7427, 0.6495, 0.4462], ["O", 0.9172, 0.4171, 0.754], ["O", 0.367, 0.142, 0.0749], ["B", 0.3536, 0.9801, 0.4955], ["B", 0.4887, 0.751, 0.7301], ["O", 0.213, 0.4938, 0.8482], ["O", 0.748, 0.4116, 0.6598], ["B", 0.9644, 0.3801, 0.8493], ["O", 0.4392, 0.32, 0.6542], ["O", 0.9203, 0.4032, 0.9486], ["B", 0.6457, 0.6086, 0.4033], ["O", 0.8549, 0.9097, 0.8432], ["B", 0.2639, 0.4573, 0.7588], ["B", 0.4245, 0.4574, 0.0498], ["B", 0.3282, 0.4497, 0.2764], ["Al", 0.5426, 0.3702, 0.2294], ["O", 0.6211, 0.1246, 0.8351], ["O", 0.3527, 0.9452, 0.0806], ["O", 0.8256, 0.536, 0.2418], ["O", 0.1785, 0.6487, 0.4501], ["O", 0.3036, 0.5185, 0.6767], ["B", 0.1853, 0.1687, 0.6139], ["O", 0.5902, 0.1071, 0.424], ["B", 0.1628, 0.6727, 0.5625], ["O", 0.7183, 0.2897, 0.8008], ["B", 0.104, 0.5733, 0.071]]}, "structure_after_r2scan": {"lattice_angstrom": [[12.088, 0.447, -0.617], [0.447, 12.239, 0.468], [-0.617, 0.468, 12.341]], "sites_fractional": [["B", 0.3205, 0.6317, 0.712], ["B", 0.8405, 0.4338, 0.032], ["B", 0.4506, 0.8847, 0.019], ["O", 0.2784, 0.6778, 0.9644], ["O", 0.2751, 0.964, 0.5589], ["Al", 0.9834, 0.5216, 0.2691], ["B", 0.2935, 0.9576, 0.1158], ["B", 0.912, 0.841, 0.2948], ["O", 0.3796, 0.0313, 0.4218], ["O", 0.5384, 0.907, 0.9665], ["O", 0.8553, 0.543, 0.003], ["B", 0.1811, 0.9273, 0.6008], ["O", 0.5774, 0.3343, 0.6264], ["O", 0.2254, 0.3504, 0.7457], ["O", 0.7869, 0.4059, 0.1194], ["O", 0.2239, 0.2482, 0.5898], ["O", 0.7514, 0.5927, 0.8289], ["B", 0.0705, 0.2874, 0.312], ["B", 0.3798, 0.6865, 0.0206], ["O", 0.1018, 0.7068, 0.0289], ["Al", 0.2718, 0.6474, 0.3574], ["O", 0.0504, 0.6012, 0.1786], ["O", 0.593, 0.5617, 0.4327], ["O", 0.1734, 0.8496, 0.9258], ["O", 0.5523, 0.0552, 0.1412], ["B", 0.5247, 0.2145, 0.4217], ["O", 0.8655, 0.0227, 0.0447], ["O", 0.2554, 0.7055, 0.6391], ["O", 0.6881, 0.4393, 0.2712], ["B", 0.489, 0.021, 0.4641], ["O", 0.4562, 0.2676, 0.4907], ["O", 0.8317, 0.771, 0.2766], ["O", 0.2557, 0.5176, 0.3141], ["B", 0.8459, 0.9779, 0.1459], ["O", 0.1048, 0.8739, 0.535], ["O", 0.4487, 0.5995, 0.0625], ["B", 0.6426, 0.0193, 0.7148], ["O", 0.0161, 0.3095, 0.8523], ["O", 0.0116, 0.5647, 0.4019], ["B", 0.2825, 0.3108, 0.6574], ["B", 0.8494, 0.9644, 0.7342], ["O", 0.0175, 0.2106, 0.3711], ["B", 0.4831, 0.5604, 0.3975], ["B", 0.2432, 0.295, 0.2207], ["O", 0.18, 0.257, 0.2972], ["O", 0.5434, 0.7636, 0.8504], ["O", 0.8418, 0.7237, 0.9276], ["B", 0.7711, 0.4648, 0.2111], ["B", 0.0366, 0.911, 0.4431], ["B", 0.0435, 0.1192, 0.4373], ["O", 0.7413, 0.9802, 0.6849], ["Al", 0.1422, 0.253, 0.8348], ["B", 0.2824, 0.221, 0.0422], ["B", 0.282, 0.8552, 0.2902], ["O", 0.9273, 0.9176, 0.2117], ["B", 0.6587, 0.0531, 0.1138], ["O", 0.093, 0.0329, 0.8932], ["O", 0.5026, 0.4134, 0.1241], ["B", 0.766, 0.4977, 0.7792], ["O", 0.4046, 0.6297, 0.4263], ["O", 0.2473, 0.2165, 0.9369], ["O", 0.9798, 0.8334, 0.3913], ["O", 0.1204, 0.1652, 0.724], ["B", 0.6503, 0.3624, 0.7084], ["O", 0.3413, 0.455, 0.0014], ["B", 0.7669, 0.7007, 0.3239], ["O", 0.5498, 0.9617, 0.7012], ["B", 0.8055, 0.8217, 0.8739], ["Al", 0.0661, 0.0278, 0.7532], ["O", 0.4156, 0.6564, 0.7676], ["B", 0.782, 0.0848, 0.9801], ["B", 0.0669, 0.6171, 0.471], ["O", 0.3215, 0.9347, 0.2217], ["O", 0.4549, 0.4741, 0.3278], ["O", 0.5582, 0.2633, 0.3332], ["B", 0.2313, 0.49, 0.9803], ["O", 0.6791, 0.1055, 0.0174], ["O", 0.1653, 0.5164, 0.0581], ["O", 0.1646, 0.9429, 0.7031], ["O", 0.4056, 0.792, 0.0435], ["B", 0.4494, 0.078, 0.0928], ["O", 0.2219, 0.2684, 0.1151], ["O", 0.0696, 0.6381, 0.5815], ["O", 0.4959, 0.7869, 0.6555], ["O", 0.3327, 0.354, 0.2493], ["O", 0.1933, 0.9712, 0.063], ["B", 0.4748, 0.3095, 0.5878], ["B", 0.5963, 0.8443, 0.8979], ["O", 0.6554, 0.6853, 0.287], ["O", 0.0857, 0.1238, 0.5451], ["B", 0.5269, 0.8889, 0.6244], ["B", 0.1488, 0.9523, 0.9579], ["B", 0.7074, 0.1767, 0.8068], ["O", 0.93, 0.0232, 0.7009], ["O", 0.7015, 0.8698, 0.8883], ["O", 0.7415, 0.9951, 0.1811], ["B", 0.1823, 0.7458, 0.9739], ["B", 0.8171, 0.618, 0.9202], ["O", 0.5269, 0.9193, 0.5169], ["O", 0.2673, 0.8798, 0.3944], ["O", 0.7943, 0.1245, 0.8773], ["O", 0.262, 0.7563, 0.2581], ["O", 0.02, 0.3831, 0.2731], ["O", 0.0212, 0.0188, 0.4029], ["O", 0.7748, 0.643, 0.4278], ["O", 0.8662, 0.4375, 0.7904], ["O", 0.3875, 0.1711, 0.0854], ["B", 0.3075, 0.9581, 0.457], ["B", 0.4865, 0.7381, 0.756], ["O", 0.1847, 0.4749, 0.875], ["O", 0.6765, 0.468, 0.7132], ["B", 0.9231, 0.3668, 0.8723], ["O", 0.3873, 0.3352, 0.6503], ["O", 0.883, 0.3539, 0.9729], ["B", 0.6676, 0.6217, 0.3873], ["O", 0.8742, 0.8786, 0.8151], ["B", 0.2362, 0.4562, 0.7856], ["B", 0.4322, 0.4866, 0.0644], ["B", 0.3406, 0.4484, 0.2987], ["Al", 0.5615, 0.3875, 0.2576], ["O", 0.6279, 0.1183, 0.7576], ["O", 0.3927, 0.9807, 0.0566], ["O", 0.8406, 0.542, 0.2392], ["O", 0.1748, 0.6679, 0.4556], ["O", 0.288, 0.527, 0.7251], ["B", 0.1424, 0.1826, 0.6163], ["O", 0.555, 0.1038, 0.4526], ["B", 0.1694, 0.682, 0.569], ["O", 0.7038, 0.287, 0.7878], ["B", 0.1037, 0.6058, 0.0906]]}, "run_times": ["r²SCAN and HSE06 on the channel in our DFT code, 2 runs (3 to 12 atoms): 8 to 30 s each on 16 vCPUs (AMD EPYC, Intel Xeon).", "melt, quench and vibrations of the glass with PET-MAD, 6 runs (130 atoms): 1,109 to 1,446 s each on 4 vCPUs (Intel Xeon).", "r²SCAN relaxation of the glass in our DFT code, 6 runs (130 atoms): 233 to 2,054 s each on 16 vCPUs (AMD EPYC, Intel Xeon).", "levels of the glass in our DFT code, once with HSE06 and twice with dielectric-dependent PBE0, 6 runs (130 atoms): 219 to 491 s each on 16 vCPUs (AMD EPYC, Intel Xeon).", "melt and quench of the film with PET-MAD, 16 runs (157 atoms): 1,131 to 3,409 s each on 4 vCPUs (AMD EPYC, Intel Xeon).", "relaxation of the sheet on the film with PET-MAD and D3, 16 runs (193 atoms): 556 to 1,298 s each on 4 vCPUs (AMD EPYC).", "r²SCAN+rVV10 relaxation of the stack in our DFT code, 16 runs (193 atoms): 62 to 158 s each on 16 vCPUs (AMD EPYC, Intel Xeon)."]}